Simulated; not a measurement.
{"material": "amorphous Si₁O₁.₂₂N₀.₅₂ on monolayer MoS₂", "family": "amorphous insulators on monolayer channels", "design": {"channel": "MoS2", "host": "Si", "guest": null, "share": 0.3, "nitrogen": 0.3}, "what": "one periodic stack of amorphous Si₁O₁.₂₂N₀.₅₂ and monolayer MoS₂, with two interfaces", "formula": "Mo12H8N26O61S24Si48", "method": "A stack is periodic, with one perfect trigonal prismatic sheet of 12 formula units between the two faces of a film of the insulator. The film was melted and quenched alone by the learned potential PET-MAD, with every mass set to 25 u, and four hydrogens on each face, which extra anions balance (two H₂O in an oxide). Restraints kept it within 21 Å, the anions apart, and each hydrogen on an anion near its face. That potential, with D3's dispersion, laid the sheet on the film and set the stack's height. Then r²SCAN+rVV10 relaxed its atoms for up to about eight steps at Γ, and r²SCAN at one other k-point lined up the sheet and the film's middle by the potentials at their atoms. The insulator's edges are medians over 6 cells of the glass alone, which PET-MAD quenched and r²SCAN relaxed. They are from PBE0 with 1/ε∞ of exact exchange, in one snapshot of PET-MAD's zero-point and 300 K vibrations. The sheet is cut from the 2H crystal, as r²SCAN+rVV10 relaxes that. Its edges are the free sheet's in HSE06, each moved as spin–orbit coupling moves r²SCAN's. The code is our DFT code, but for the crystal, the spin–orbit shifts and the glass's ε∞, which are VASP's.", "check_against_measurements": {"summary": "This method failed its check, against 20 barriers for holes by photoemission on MoS₂ and WS₂ of one or more layers. A change of insulator was 1.31 eV off (root mean square), where 0.5 was allowed and predicting no change gives 1.28. The values were 1.0 eV off, and the worst, one each of TiO₂ and ZnO, 2.5 eV. Three changes of channel on silica were 0.95 eV off, against 0.57. Six conduction edges by internal photoemission were from 0.4 eV too low to 1.4 eV too high. These figures are from before hydrogen was tethered to the anions in the melt. The channel's gap, which the barrier for electrons subtracts, is unchecked, as are the density, the permittivity and the bonds.", "properties": {}}, "caveats": ["The barriers rest on the dipoles of the film's faces, which the potential and the assumed amount of hydrogen set, and the standard errors leave that out. The potential feels no long-range field, and nothing keeps a film unpolarised. So a stack's barriers are for the film's middle, between faces whose own can differ by 2 eV. An insulator that is grown on a sheet may meet it quite differently, and its screening of the sheet's gap isn't included.", "A stack has a gap if r²SCAN gives it over 0.3 eV at its one k-point. The others are averaged in, and the mean is unsound if they are the majority.", "By our own rule, a cell is partly crystallised if its cations' strongest Bragg peak is over half a perfect crystal's. Glassy ones have 0.15 to 0.4 of it, and some lie between.", "The hybrid's gaps of these glasses can miss those of real films by about 2 eV either way. Silica's is 9.9 eV against a measured 8.9 (Afanas'ev and Stesmans, 2000).", "The quick quench leaves defects in some films, such as molecules of water, or silicon with under four anions."], "against_photoemission": "This very pair wasn't compared. In the check's SiO₂ on monolayer MoS₂, the insulator's conduction edge over the channel's valence edge is 1.41 eV above one group's measured value. In the check's SiO₂ on multilayer MoS₂, the insulator's conduction edge over the channel's valence edge is 0.97 eV above one group's measured value. Nitrogen moves the valence edge, and this design may miss by another amount.", "this_stack": {"electron_barrier_ev": 1.9, "hole_barrier_ev": 2.585, "r2scan_gap_at_one_k_point_ev": 1.967}, "mean_of_all_stacks": {"electron_barrier_ev": 2.7, "hole_barrier_ev": 1.786, "percent_with_a_gap": 62.5}, "partly_crystallised": false, "strongest_bragg_peak_of_the_cations": 0.348, "closest_pair_across_without_hydrogen": {"atoms": "S–O", "angstrom": 2.8}, "hydrogens_on_no_anion": 0, "oxygens_with_two_or_more_hydrogens": 0, "silicons_with_under_four_anions": 2, "quench_ps": 14.4, "structure_from_learned_potential": {"lattice_angstrom": [[11.0, 0.0, 0.0], [-5.5, 9.526, 0.0], [0.0, 0.0, 26.856]], "sites_fractional": [["Mo", 0.1595, 0.6588, 0.0596], ["S", 0.8267, 0.325, 0.0014], ["S", 0.8264, 0.3252, 0.117], ["Mo", 0.326, 0.9924, 0.0597], ["S", 0.9931, 0.6599, 0.0017], ["S", 0.9929, 0.658, 0.1175], ["Mo", 0.1591, 0.1586, 0.0599], ["S", 0.8238, 0.8234, 0.0029], ["S", 0.8258, 0.8263, 0.1183], ["Mo", 0.3261, 0.4924, 0.0602], ["S", 0.9925, 0.1586, 0.0021], ["S", 0.9926, 0.1594, 0.1177], ["Mo", 0.4924, 0.8255, 0.0599], ["S", 0.1597, 0.4917, 0.0019], ["S", 0.1588, 0.4923, 0.1177], ["Mo", 0.4927, 0.325, 0.0598], ["S", 0.1593, 0.992, 0.0026], ["S", 0.1601, 0.9929, 0.1178], ["Mo", 0.6593, 0.6589, 0.0605], ["S", 0.3259, 0.3261, 0.0025], ["S", 0.3263, 0.3255, 0.1179], ["Mo", 0.8257, 0.9915, 0.0599], ["S", 0.4933, 0.6588, 0.0024], ["S", 0.4929, 0.6595, 0.118], ["Mo", 0.6592, 0.1588, 0.0593], ["S", 0.3262, 0.826, 0.0018], ["S", 0.3254, 0.8265, 0.1174], ["Mo", 0.8267, 0.4916, 0.0593], ["S", 0.4921, 0.1587, 0.0016], ["S", 0.4924, 0.1582, 0.1175], ["Mo", 0.9921, 0.8254, 0.0602], ["S", 0.6595, 0.4928, 0.0021], ["S", 0.6603, 0.4919, 0.1174], ["Mo", 0.9928, 0.3253, 0.0596], ["S", 0.6594, 0.9914, 0.0017], ["S", 0.659, 0.9927, 0.1176], ["O", 0.6574, 0.4126, 0.6771], ["O", 0.3908, 0.8833, 0.6154], ["Si", 0.0978, 0.9358, 0.7794], ["Si", 0.8923, 0.9478, 0.8635], ["O", 0.6935, 0.8213, 0.7149], ["Si", 0.0497, 0.1311, 0.3215], ["O", 0.7951, 0.1883, 0.4058], ["N", 0.7961, 0.3989, 0.7646], ["O", 0.8792, 0.4893, 0.5297], ["O", 0.0303, 0.361, 0.769], ["Si", 0.7463, 0.7242, 0.4956], ["Si", 0.5074, 0.4047, 0.6789], ["Si", 0.9462, 0.7236, 0.736], ["O", 0.2024, 0.216, 0.4924], ["Si", 0.3581, 0.7218, 0.3761], ["Si", 0.6483, 0.9014, 0.6756], ["O", 0.5216, 0.2677, 0.8026], ["O", 0.5794, 0.8115, 0.6245], ["O", 0.9682, 0.9605, 0.9172], ["O", 0.1298, 0.3005, 0.6013], ["O", 0.6618, 0.3316, 0.2202], ["O", 0.1758, 0.7418, 0.2557], ["O", 0.6962, 0.5387, 0.3335], ["O", 0.4102, 0.9407, 0.4905], ["N", 0.0091, 0.0482, 0.2653], ["Si", 0.5064, 0.5391, 0.5023], ["O", 0.3269, 0.0313, 0.652], ["Si", 0.7639, 0.296, 0.4402], ["N", 0.4145, 0.3666, 0.6223], ["N", 0.4568, 0.3722, 0.5172], ["O", 0.4085, 0.2833, 0.7176], ["O", 0.0064, 0.9783, 0.5203], ["Si", 0.7188, 0.6387, 0.8202], ["Si", 0.6502, 0.3769, 0.3471], ["Si", 0.4809, 0.1093, 0.5013], ["N", 0.2446, 0.1549, 0.8922], ["O", 0.7794, 0.0547, 0.6587], ["Si", 0.4759, 0.3036, 0.5724], ["Si", 0.7964, 0.7051, 0.3257], ["O", 0.3292, 0.4146, 0.3274], ["O", 0.2002, 0.3148, 0.8181], ["O", 0.958, 0.182, 0.5244], ["O", 0.3544, 0.3305, 0.4151], ["Si", 0.0552, 0.8606, 0.5199], ["O", 0.7623, 0.7796, 0.2764], ["O", 0.0176, 0.3437, 0.8725], ["N", 0.9826, 0.0988, 0.4323], ["O", 0.7361, 0.331, 0.3104], ["O", 0.2574, 0.0783, 0.7791], ["O", 0.3828, 0.7144, 0.5493], ["N", 0.0697, 0.7606, 0.7827], ["O", 0.3806, 0.7106, 0.2214], ["Si", 0.4173, 0.7458, 0.6071], ["Si", 0.2754, 0.4021, 0.6312], ["N", 0.7827, 0.6595, 0.7597], ["Si", 0.1855, 0.6942, 0.7791], ["O", 0.2333, 0.5566, 0.3792], ["Si", 0.2969, 0.9706, 0.5932], ["Si", 0.7732, 0.1966, 0.6438], ["O", 0.7075, 0.4955, 0.8437], ["O", 0.2252, 0.3895, 0.6907], ["Si", 0.7986, 0.3744, 0.2539], ["Si", 0.3536, 0.2653, 0.4694], ["O", 0.7951, 0.7743, 0.8551], ["Si", 0.2392, 0.5457, 0.6913], ["O", 0.8812, 0.291, 0.2406], ["Si", 0.9338, 0.1856, 0.3895], ["O", 0.3305, 0.8426, 0.7863], ["O", 0.9109, 0.5419, 0.2496], ["Si", 0.874, 0.2995, 0.7488], ["O", 0.6248, 0.66, 0.5401], ["Si", 0.6906, 0.3533, 0.8162], ["N", 0.035, 0.008, 0.8212], ["O", 0.6035, 0.1389, 0.6433], ["Si", 0.7339, 0.1003, 0.8258], ["O", 0.3631, 0.5414, 0.4876], ["N", 0.9684, 0.7726, 0.3084], ["N", 0.4151, 0.1248, 0.5591], ["Si", 0.6348, 0.7224, 0.4172], ["O", 0.5346, 0.5554, 0.6989], ["N", 0.0525, 0.284, 0.3441], ["Si", 0.8602, 0.9349, 0.411], ["O", 0.3159, 0.8237, 0.4052], ["O", 0.9907, 0.8097, 0.2177], ["Si", 0.7565, 0.3353, 0.5493], ["O", 0.6866, 0.3535, 0.4037], ["N", 0.1864, 0.5798, 0.8237], ["O", 0.0141, 0.894, 0.725], ["O", 0.7221, 0.241, 0.845], ["O", 0.1855, 0.5165, 0.2831], ["N", 0.6203, 0.5909, 0.453], ["Si", 0.0156, 0.516, 0.4971], ["N", 0.1044, 0.4592, 0.5349], ["Si", 0.4614, 0.0125, 0.6687], ["O", 0.8901, 0.0372, 0.3529], ["O", 0.1971, 0.1461, 0.3416], ["Si", 0.0155, 0.7067, 0.258], ["Si", 0.1109, 0.4001, 0.8224], ["N", 0.6675, 0.228, 0.4958], ["Si", 0.6408, 0.6688, 0.7395], ["N", 0.8458, 0.2743, 0.587], ["Si", 0.9309, 0.8684, 0.262], ["N", 0.5115, 0.9085, 0.7033], ["N", 0.1877, 0.6318, 0.7225], ["O", 0.8918, 0.7288, 0.5077], ["Si", 0.0108, 0.3053, 0.5656], ["O", 0.1437, 0.8796, 0.4666], ["N", 0.7795, 0.7805, 0.3783], ["O", 0.9299, 0.4163, 0.4493], ["O", 0.5024, 0.7303, 0.3958], ["O", 0.5732, 0.6312, 0.7962], ["Si", 0.1749, 0.1664, 0.841], ["O", 0.9221, 0.611, 0.692], ["Si", 0.4792, 0.9436, 0.7626], ["Si", 0.1994, 0.4454, 0.3344], ["O", 0.4675, 0.0802, 0.7339], ["Si", 0.2816, 0.6849, 0.2689], ["N", 0.315, 0.5823, 0.6337], ["N", 0.1775, 0.6605, 0.4815], ["O", 0.4053, 0.1542, 0.4581], ["O", 0.377, 0.7629, 0.3176], ["O", 0.6452, 0.3637, 0.5795], ["O", 0.5733, 0.9802, 0.8111], ["Si", 0.2615, 0.8315, 0.4613], ["N", 0.7445, 0.8588, 0.4597], ["Si", 0.0365, 0.1184, 0.4932], ["N", 0.1466, 0.8621, 0.5684], ["Si", 0.3437, 0.2921, 0.3565], ["N", 0.8583, 0.3272, 0.6863], ["Si", 0.8043, 0.4471, 0.703], ["O", 0.4806, 0.2859, 0.3393], ["N", 0.8204, 0.049, 0.8607], ["Si", 0.4138, 0.183, 0.7591], ["Si", 0.264, 0.592, 0.5151], ["O", 0.7879, 0.14, 0.7667], ["H", 0.4715, 0.7205, 0.227], ["H", 0.6729, 0.38, 0.189], ["H", 0.0825, 0.0953, 0.2381], ["H", 0.982, 0.3487, 0.2411], ["H", 0.9566, 0.2412, 0.8768], ["H", 0.2255, 0.6244, 0.8573], ["H", 0.3227, 0.243, 0.9079], ["H", 0.0717, 0.0221, 0.9161]]}, "structure_after_r2scan": {"lattice_angstrom": [[11.0, 0.0, 0.0], [-5.5, 9.526, 0.0], [0.0, 0.0, 26.856]], "sites_fractional": [["Mo", 0.1466, 0.6595, 0.0597], ["S", 0.8134, 0.3255, 0.0012], ["S", 0.8137, 0.3264, 0.1172], ["Mo", 0.3134, 0.9929, 0.0602], ["S", 0.9802, 0.6606, 0.0014], ["S", 0.9795, 0.658, 0.1176], ["Mo", 0.1461, 0.1593, 0.0601], ["S", 0.811, 0.8242, 0.0026], ["S", 0.8132, 0.8267, 0.1187], ["Mo", 0.313, 0.4927, 0.0604], ["S", 0.9796, 0.1588, 0.0016], ["S", 0.9794, 0.1596, 0.1183], ["Mo", 0.4798, 0.8263, 0.0603], ["S", 0.1473, 0.4929, 0.0016], ["S", 0.1459, 0.4928, 0.1182], ["Mo", 0.4794, 0.3252, 0.06], ["S", 0.147, 0.9921, 0.0028], ["S", 0.1465, 0.9931, 0.1184], ["Mo", 0.6463, 0.6594, 0.0607], ["S", 0.3128, 0.3264, 0.0022], ["S", 0.3129, 0.3255, 0.1183], ["Mo", 0.8128, 0.9925, 0.0601], ["S", 0.48, 0.6594, 0.0022], ["S", 0.4799, 0.6594, 0.1183], ["Mo", 0.6464, 0.1591, 0.0597], ["S", 0.3137, 0.8265, 0.0018], ["S", 0.3125, 0.8261, 0.1181], ["Mo", 0.8137, 0.4926, 0.0592], ["S", 0.4794, 0.159, 0.0016], ["S", 0.4801, 0.159, 0.1182], ["Mo", 0.9792, 0.8259, 0.0604], ["S", 0.6457, 0.4929, 0.0018], ["S", 0.6472, 0.4919, 0.1177], ["Mo", 0.9802, 0.326, 0.0596], ["S", 0.6463, 0.9921, 0.0017], ["S", 0.6464, 0.9932, 0.1183], ["O", 0.6635, 0.4146, 0.6765], ["O", 0.3958, 0.8835, 0.6156], ["Si", 0.1011, 0.9368, 0.78], ["Si", 0.8948, 0.9474, 0.8639], ["O", 0.6973, 0.8214, 0.7156], ["Si", 0.0552, 0.1324, 0.3204], ["O", 0.7996, 0.188, 0.4049], ["N", 0.7977, 0.3978, 0.7646], ["O", 0.8843, 0.4879, 0.5293], ["O", 0.0336, 0.3627, 0.77], ["Si", 0.7508, 0.7243, 0.496], ["Si", 0.5134, 0.4062, 0.6791], ["Si", 0.9504, 0.7242, 0.7365], ["O", 0.2057, 0.2186, 0.4916], ["Si", 0.363, 0.7212, 0.3761], ["Si", 0.652, 0.9011, 0.6762], ["O", 0.5249, 0.2682, 0.8032], ["O", 0.5819, 0.8099, 0.6253], ["O", 0.9696, 0.9572, 0.9177], ["O", 0.1348, 0.2986, 0.6014], ["O", 0.6591, 0.3591, 0.2237], ["O", 0.183, 0.7466, 0.2587], ["O", 0.6973, 0.5394, 0.3342], ["O", 0.4139, 0.9398, 0.4904], ["N", 0.0179, 0.0483, 0.2645], ["Si", 0.5113, 0.5379, 0.5026], ["O", 0.332, 0.0321, 0.6522], ["Si", 0.7685, 0.2954, 0.4398], ["N", 0.4196, 0.3665, 0.6226], ["N", 0.4599, 0.3706, 0.5176], ["O", 0.4147, 0.2844, 0.7177], ["O", 0.0125, 0.9791, 0.5193], ["Si", 0.7222, 0.6387, 0.8205], ["Si", 0.6543, 0.3777, 0.347], ["Si", 0.4847, 0.1083, 0.5014], ["N", 0.2501, 0.1553, 0.8922], ["O", 0.7827, 0.054, 0.6588], ["Si", 0.4809, 0.3027, 0.5727], ["Si", 0.7987, 0.7055, 0.3254], ["O", 0.3354, 0.4151, 0.3273], ["O", 0.2024, 0.3151, 0.8188], ["O", 0.9607, 0.1807, 0.5246], ["O", 0.3595, 0.3312, 0.4152], ["Si", 0.0604, 0.861, 0.5197], ["O", 0.7672, 0.7815, 0.2761], ["O", 0.0207, 0.3443, 0.8736], ["N", 0.9845, 0.0993, 0.4322], ["O", 0.7409, 0.3335, 0.3101], ["O", 0.2606, 0.0791, 0.7789], ["O", 0.3871, 0.7132, 0.55], ["N", 0.0743, 0.7621, 0.7829], ["O", 0.3842, 0.7218, 0.22], ["Si", 0.42, 0.7447, 0.608], ["Si", 0.2794, 0.4007, 0.6318], ["N", 0.7862, 0.6591, 0.7599], ["Si", 0.1893, 0.6945, 0.7803], ["O", 0.2376, 0.5562, 0.3789], ["Si", 0.3028, 0.9699, 0.5936], ["Si", 0.778, 0.1971, 0.6444], ["O", 0.7115, 0.4961, 0.8441], ["O", 0.2275, 0.3867, 0.691], ["Si", 0.7956, 0.3776, 0.2529], ["Si", 0.3573, 0.2649, 0.4695], ["O", 0.7979, 0.7744, 0.8552], ["Si", 0.2403, 0.5424, 0.6923], ["O", 0.8555, 0.2748, 0.2379], ["Si", 0.9393, 0.187, 0.3883], ["O", 0.3344, 0.8434, 0.7865], ["O", 0.9222, 0.5406, 0.2498], ["Si", 0.8775, 0.2997, 0.7493], ["O", 0.6298, 0.6584, 0.5407], ["Si", 0.6939, 0.3539, 0.8166], ["N", 0.0386, 0.0086, 0.8219], ["O", 0.6084, 0.1411, 0.6438], ["Si", 0.7379, 0.1015, 0.8265], ["O", 0.3684, 0.5412, 0.4882], ["N", 0.9703, 0.7706, 0.3087], ["N", 0.4202, 0.1243, 0.5592], ["Si", 0.6391, 0.721, 0.4176], ["O", 0.5384, 0.5561, 0.6991], ["N", 0.0581, 0.2858, 0.343], ["Si", 0.8641, 0.935, 0.4108], ["O", 0.3199, 0.8217, 0.4056], ["O", 0.9957, 0.8076, 0.2182], ["Si", 0.7613, 0.3344, 0.5493], ["O", 0.6926, 0.3552, 0.4035], ["N", 0.1892, 0.5808, 0.8252], ["O", 0.0169, 0.8945, 0.7255], ["O", 0.7263, 0.2422, 0.8452], ["O", 0.1984, 0.5207, 0.2821], ["N", 0.6255, 0.5901, 0.4536], ["Si", 0.0207, 0.5139, 0.4969], ["N", 0.1086, 0.4563, 0.5345], ["Si", 0.467, 0.0152, 0.6697], ["O", 0.8968, 0.0389, 0.3519], ["O", 0.2009, 0.147, 0.3423], ["Si", 0.0212, 0.7059, 0.259], ["Si", 0.1141, 0.4012, 0.8236], ["N", 0.6716, 0.2276, 0.4955], ["Si", 0.6446, 0.6687, 0.74], ["N", 0.8503, 0.274, 0.5872], ["Si", 0.9355, 0.8674, 0.2617], ["N", 0.5162, 0.9105, 0.7038], ["N", 0.1932, 0.6319, 0.7236], ["O", 0.8964, 0.7289, 0.5083], ["Si", 0.0149, 0.3036, 0.5661], ["O", 0.1467, 0.8773, 0.4661], ["N", 0.7816, 0.782, 0.3776], ["O", 0.9351, 0.4153, 0.4487], ["O", 0.5062, 0.7293, 0.3969], ["O", 0.576, 0.6298, 0.7964], ["Si", 0.1774, 0.1673, 0.842], ["O", 0.9273, 0.6122, 0.6924], ["Si", 0.4831, 0.9443, 0.7633], ["Si", 0.2059, 0.4472, 0.3333], ["O", 0.4711, 0.0811, 0.7344], ["Si", 0.2898, 0.689, 0.2688], ["N", 0.3161, 0.5808, 0.6344], ["N", 0.182, 0.6598, 0.4825], ["O", 0.4077, 0.1527, 0.4584], ["O", 0.385, 0.7651, 0.318], ["O", 0.6506, 0.3643, 0.5791], ["O", 0.5771, 0.982, 0.8117], ["Si", 0.2651, 0.83, 0.4616], ["N", 0.7509, 0.8576, 0.46], ["Si", 0.04, 0.119, 0.4929], ["N", 0.1527, 0.8632, 0.5681], ["Si", 0.3483, 0.2924, 0.3567], ["N", 0.864, 0.328, 0.6867], ["Si", 0.8093, 0.448, 0.7032], ["O", 0.4847, 0.2851, 0.3396], ["N", 0.8245, 0.0502, 0.8616], ["Si", 0.4173, 0.1839, 0.7598], ["Si", 0.2686, 0.5909, 0.5158], ["O", 0.7916, 0.14, 0.7672], ["H", 0.4545, 0.6949, 0.2166], ["H", 0.6659, 0.4052, 0.1923], ["H", 0.0962, 0.0927, 0.2388], ["H", 0.9107, 0.2964, 0.2078], ["H", 0.9601, 0.2419, 0.8781], ["H", 0.2191, 0.6233, 0.8597], ["H", 0.3263, 0.2447, 0.9081], ["H", 0.0723, 0.0194, 0.9166]]}, "definitions": "The barrier for holes is the channel's valence edge less the insulator's, and that for electrons is the insulator's conduction edge less the channel's. By our own rule, the glass's valence edge passes over one filled level for every 20 anions, which in oxides usually puts it 0.2 to 0.7 eV under the highest, and with nitrogen can put it further. Its conduction edge passes over up to as many empty levels that are spread over fewer than ten atoms.", "run_times": ["r²SCAN and HSE06 on the channel in our DFT code, 2 runs (3 to 12 atoms): 8 to 30 s each on 16 vCPUs (AMD EPYC, Intel Xeon).", "melt, quench and vibrations of the glass with PET-MAD, 6 runs (118 atoms): 2,823 to 2,901 s each on 4 vCPUs (AMD EPYC).", "r²SCAN relaxation of the glass in our DFT code, 6 runs (118 atoms): 81 to 374 s each on 16 vCPUs (AMD EPYC, Intel Xeon).", "levels of the glass in our DFT code, once with HSE06 and twice with dielectric-dependent PBE0, 6 runs (118 atoms): 159 to 203 s each on 16 vCPUs (AMD EPYC).", "melt and quench of the film with PET-MAD, 16 runs (143 atoms): 2,606 to 3,207 s each on 4 vCPUs (AMD EPYC).", "relaxation of the sheet on the film with PET-MAD and D3, 16 runs (179 atoms): 239 to 822 s each on 4 vCPUs (AMD EPYC, Intel Xeon).", "r²SCAN+rVV10 relaxation of the stack in our DFT code, 16 runs (179 atoms): 53 to 170 s each on 16 vCPUs (AMD EPYC, Intel Xeon)."]}